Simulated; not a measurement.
{"formula": "Pd6AgGa", "space_group": "P4/mmm", "property": "optical response and colour of a metal", "method": {"name": "r²SCAN", "program": "dft", "known_error": "In our tests on 21 metals, its reflectance near 633 nm missed the measured one by 4 percentage points in the median, but by 19 to 28 in copper, TiN and AuAl₂, and in an earlier test by 38 in VN."}, "notes": ["The spectrum is that of independent particles, without local fields or spin–orbit coupling. The free electrons' damping isn't calculated, but taken as 0.1 eV. The transitions between bands are smeared by 0.1 eV, and their lifetimes, which would smooth peaks and dips, are left out.", "A reflectance is a flat surface's at normal incidence, and the colour is that of its mirror reflection in daylight. They and ε are means over polarisations. The film is free-standing and has that mean ε, and the sunlight is AM1.5G. The sphere is far smaller than the wavelength, and a value for a range is a mean over photon energy.", "The lowest plasmon is taken as the first energy at which ε₁ rises through zero with an ε₂ under 2, or under 5 if that zero is sharp."], "values": {"unscreened_plasma_energy_of_free_electrons_eV": 5.53, "least_unscreened_plasma_energy_over_polarisations_eV": 5.36, "polarisation_of_plasmon_and_onset": "none, as they are those of the mean ε", "lowest_plasmon_eV": null, "interband_onset_eV": null, "reflectance_percent": {"450 nm": 58, "550 nm": 62, "633 nm": 64, "650 nm": 64}, "permittivity_at_633_nm": {"ε1": -9.3, "ε2": 18}, "interband_ε2": {"0.5 eV": 79, "0.75 eV": 46, "1 eV": 32, "1.25 eV": 24, "1.5 eV": 21, "2 eV": 17, "3 eV": 9.4, "5 eV": 5.6}, "plasmonic_quality_−ε1/ε2_at_633_nm": 0.52, "colour_CIELAB": {"L*": 83, "a*": 0, "b*": 4, "C*": 4}, "sunlight_absorbed_by_an_opaque_piece_percent": 32, "daylight_through_a_10_nm_film_percent": 27, "width_of_hyperbolic_range_eV": 0.0, "absorption_of_a_small_sphere_in_water_um2_per_um3": {"400 to 700 nm": 20, "700 to 1350 nm": 4.6}, "mean_interband_ε2_from_800_to_2500_nm": 37}, "structure": {"cell": {"a": 4.006, "c": 7.506}, "sites": [["Pd", "1a", 0, 0, 0], ["Pd", "1b", 0, 0, 0.5], ["Pd", "4i", 0, 0.5, 0.261], ["Ag", "1c", 0.5, 0.5, 0], ["Ga", "1d", 0.5, 0.5, 0.5]], "relaxed_in": "r²SCAN", "starting_structure": "a calculated one from the Alexandria database"}, "ground_state": {"method": "r²SCAN", "program": "dft", "energy_above_hull_meV_per_atom": 41, "magnetic_order": "none"}, "notes_on_the_results": {"notes": ["The free electrons' plasma energy is 5.53 eV (5.4 across c and 5.8 along c). The mean ε₁ first rises through zero at 7.20 eV, but with an ε₂ of 2.7 that is too damped to count as a plasmon. With such a loss a zero counts only if its width is under a fifth of its energy, and this one's width is 4.60 eV. The mean ε has no plasmon up to 24 eV.", "The mean ε₂ of the transitions between bands is already over 1 at 0.3 eV, the lowest energy that is looked at, so no onset is given.", "At 633 nm, depending on the polarisation, it reflects 62% across c and 67% along c, a contrast of 5 points.", "The absorption of a small sphere of it in water has no strong, clear peak between 0.5 and 5 eV, but rises to 87 μm² per μm³ by 5 eV. The sphere's plasmon needs ε₁ near −3.5 and a small ε₂.", "From 7.14 eV to 7.29 eV, ε₁ is negative for one polarisation and positive for another. But to count as hyperbolic it has to be larger in size than ε₂ in both, and no such range is 0.05 eV wide. Within that stretch it comes nearest at 7.23 eV, where ε is 0.10 + 2.7i across c and −0.10 + 2.7i along c."]}, "run_times": {"this_property": ["r²SCAN single point with independent-particle optics (8 atoms, 486 k-points, 140 bands, k·p interpolation between the k-points): 2.5 min on 4 vCPUs (Intel Xeon)."]}}